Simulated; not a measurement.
{"formula": "CrSi2", "space_group": "P6_222", "property": "relaxed structure and ground state", "method": {"name": "r²SCAN-L", "program": "VASP 6.6.1", "in_general": "The crystal is relaxed with density functional theory in VASP, a plane-wave PAW code, using r²SCAN-L, a meta-GGA functional that takes the density's Laplacian in place of the orbitals' kinetic energy, with spin. DFT starts from a learned potential's guess (PET-MAD or PET-OMat) where that lies near the starting structure, and from the starting structure too where the guess goes far. A few collinear magnetic orders are tried wherever a moment survives, and the relaxation keeps the starting symmetry unless such an order lowers it. All this is at 0 K, for perfectly ordered crystals, without zero-point energy, spin–orbit coupling, a Hubbard U or long-range dispersion forces. VASP gives the energies, forces and stresses, and our own optimiser moves the atoms and the cell, with the stress corrected for the finite cutoff. With moments it converges badly in VASP at these settings. In our tests on 16 small magnets a tenth of its runs failed, and only four crystals had a result after four or more hours on 16 CPUs. Four elements that it doesn't take here converged in it to energies that seem too low by over 0.1 eV per atom, and a compound could do the same.", "caveats": ["In our tests this functional took one or more elements, which it isn't run on, to energies that seem too low by over 0.1 eV per atom. A compound could do the same."]}, "values": {"volume_Å3_per_atom": 11.68, "density_g_per_cm3": 5.13, "band_gap_eV": 0.45, "least_direct_gap_eV": 0.64, "magnetic_order": "none"}, "structure": {"cell": {"a": 4.38, "c": 6.329}, "sites": [["Cr", "3c", 0.5, 0, 0], ["Si", "6i", 0.166, 0.332, 0]], "relaxed_in": "r²SCAN-L", "starting_structure": "a measured one from the Crystallography Open Database", "before_relaxation": {"space_group": "P6_222", "cell": {"a": 4.422, "c": 6.351}, "sites": [["Cr", "3c", 0.5, 0, 0], ["Si", "6i", 0.1667, 0.3334, 0]]}}, "measured": ["Measured at an unlisted temperature: a = 4.422 Å and c = 6.351 Å (Arkiv foer Kemi, Mineralogi och Geologi, A 11, 1, 1934; COD 1010033). Cells that old were often given in kX units, and so may be 0.2% too short. The relaxed volume is 2.2% smaller. In the measured cell, the relaxed fractional coordinates put every atom within 0.01 Å of its measured place."], "notes_on_the_results": {"notes": ["Relaxed CrSi₂: space group P6_222, 9 atoms in the primitive cell, 11.68 Å³ per atom, 5.13 g/cm³", "Neighbours: Cr has 10 Si (4 at 2.46 and 6 at 2.53 Å) and 4 Cr at 3.04 Å. Si has 5 Si (2 at 2.46, 1 at 2.52 and 2 at 2.53 Å) and 5 Cr (2 at 2.46 and 3 at 2.53 Å).", "Formation energy: −0.173 eV per atom, from antiferromagnetic bcc Cr (space group Im-3m) and Si (space group Fd-3m).", "Magnetism: no moments survive from a start with parallel spins.", "Band gap (r²SCAN-L): 0.45 eV, indirect, from L to M. The least direct gap is 0.64 eV, at L."]}, "run_times": {"this_calculation": ["VASP, r²SCAN-L single point, 3 runs (9 atoms): from 2.0 min (75 k-points, spin-polarised, light settings) to 2.4 min (288 k-points) on 4 vCPUs (AMD EPYC), summing to 6.6 min.", "The learned potential PET-OMat, finite-difference Hessian to precondition DFT's relaxation (9 atoms): 10 s on 4 vCPUs (AMD EPYC).", "VASP, r²SCAN-L relaxation (9 atoms, 108 k-points, 3 steps): 3.6 min on 4 vCPUs (AMD EPYC).", "VASP, r²SCAN-L single point with band energies (9 atoms, 245 k-points, bands at 140 k-points): 5.3 min on 4 vCPUs (AMD EPYC).", "Together these used 63 vCPU-minutes."]}}